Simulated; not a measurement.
{"formula": "Cu2ZnSnTe2Se2", "space_group": "C2", "property": "quasiparticle band gap", "method": {"name": "G₀W₀ from HSE06 with the DFT code's correction for the incomplete basis, without phonons or spin–orbit coupling", "program": "The DFT code, with the basis correction from", "known_error": "In our tests on 40 compounds of Cu, G₀W₀ from HSE06 with the basis correction and the self-energy's diagonal alone missed 27 measured band gaps by 0.2 eV on average (by 5% in the median) and by 0.9 at worst, and was too wide in 20 and too narrow in 7. It lay from 0.15 eV above to 0.96 eV above the 13 measured optical gaps, which excitons can lower, and differed from them by 14% in the median. Spin–orbit coupling was included in 1 of those tests."}, "notes": ["Spin–orbit coupling on Sn and Te can narrow the gap by tenths of an eV or more where their p or d states form a band edge, above all a degenerate one."], "structure": {"cell": {"a": 13.128, "b": 5.882, "c": 5.869, "beta": 116.36}, "sites": [["Cu", "4c", 0.25, 0, 0.2766], ["Zn", "2a", 0, 0.5186, 0], ["Sn", "2b", 0, 0.9775, 0.5], ["Te", "4c", 0.1383, 0.2591, 0.8968], ["Se", "4c", 0.1333, 0.7389, 0.3715]], "relaxed_in": "r²SCAN+rVV10", "starting_structure": "a calculated one from the Open Quantum Materials Database"}, "values": {"band_gap_eV": 0.82, "gap_type": "direct", "valence_top_at": "Γ", "conduction_bottom_at": "Γ", "least_direct_gap_eV": 0.82, "numerical_error_eV": 0.25, "quasiparticle_weight_at_valence_top": 0.74, "quasiparticle_weight_at_conduction_bottom": 0.77, "gap_between_the_same_states_in_HSE06_eV": 0.6, "gap_between_the_same_states_with_bare_exchange_eV": 6.2, "band_gap_with_spin_orbit_eV": null}, "ground_state": {"method": "r²SCAN+rVV10", "program": "dft", "energy_above_hull_meV_per_atom": 36, "band_gap_eV": 0.07, "band_gap_with_spin_orbit_eV": 0.0, "magnetic_order": "none"}, "notes_on_the_results": {"notes": ["On 72 k-points, with the screening and the empty bands cut off at 100 eV, G₀W₀'s gap is an unconverged 0.55 eV between the final edge states. Extrapolating the mesh, from 24 and 72 points, changes that by +0.05 eV. The DFT code's own correction for the incomplete basis, taken from two further runs on that finer mesh, one without it and one with it and with the program's own choice of bands and screening cutoff, changes it by +0.21 eV. The numerical error is about ±0.25 eV, mostly from the basis. The basis's share of that error isn't measured for this crystal, but is taken as 40% of the correction, and at least 0.25 eV.", "The compact d levels of Cu and Zn converge very slowly with the basis in GW, so where they form a band edge, the gap rests on the DFT code's correction for that basis, and may be off by a few tenths of an eV. Its accuracy isn't established for Zn, where the error may be larger.", "Spin–orbit coupling leaves r²SCAN with little or no gap, so its effect isn't estimated.", "The gap with spin–orbit coupling isn't given. The coupling's effect is taken from r²SCAN's band edges, and without a hybrid the crystal has hardly any gap.", "As is usual, this G₀W₀ takes only the self-energy's diagonal, and linearises the quasiparticle equation. The weights Z are from the runs without the basis correction.", "The DFT code gives the quasiparticle levels and their correction for the basis, and our own scripts extrapolate them in k-points and interpolate them onto a denser mesh of k-points."]}, "run_times": {"this_property": ["G₀W₀@HSE06 quasiparticle energies with their ground state (8 atoms, 24 k-points, 525 bands, 100 eV screening cutoff): 36 s on 16 vCPUs (AMD EPYC).", "G₀W₀@HSE06 quasiparticle energies with their ground state (8 atoms, 72 k-points, 525 bands, 100 eV screening cutoff): 59 s on 60 vCPUs (Intel Xeon).", "r²SCAN+rVV10 single point with band energies (8 atoms, 245 k-points, bands at 25 k-points): 12 s on 16 vCPUs (AMD EPYC).", "G₀W₀@HSE06 quasiparticle energies without the basis correction, with their ground state (8 atoms, 72 k-points, 525 bands, 100 eV screening cutoff): 23 min on 4 vCPUs (Intel Xeon).", "G₀W₀@HSE06 quasiparticle energies with the basis correction, with their ground state (8 atoms, 72 k-points, 336 bands, 100 eV screening cutoff): 18 min on 4 vCPUs (Intel Xeon).", "r²SCAN single point (8 atoms, 48 k-points): 9 s on 4 vCPUs (AMD EPYC).", "r²SCAN single point (8 atoms, 432 k-points): 16 s on 16 vCPUs (AMD EPYC).", "r²SCAN single point with band energies (8 atoms, 245 k-points, bands at 282 k-points): 23 s on 16 vCPUs (AMD EPYC).", "r²SCAN single point with band energies, 2 runs (8 atoms, 245 k-points, bands at 5 k-points): 15 to 18 s each on 4 vCPUs (AMD EPYC).", "r²SCAN+SOC single point with band energies (8 atoms, 128 k-points, with a search for the band edges over many further k-points): 28 s on 16 vCPUs (AMD EPYC).", "r²SCAN single point with band energies (8 atoms, 245 k-points, bands at 2 k-points): 26 s on 4 vCPUs (AMD EPYC).", "Together these used 4.3 vCPU-hours."]}}